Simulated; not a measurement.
{"formula": "Ti2ON2", "space_group": "P1", "property": "Bader charges", "method": {"name": "r²SCAN, with Bader's analysis of the density", "program": "our DFT code", "known_error": "In our tests on over 100 crystals, our DFT code's and VASP's mean charges of an element differed by 0.01 e in the median, and by about 0.3 e at most, in perchlorates, where our DFT code's match a calculation with all the electrons."}, "notes": ["Sites are numbered by element in the order of the structure's list, and are given only where an element's atoms differ by 0.05 e or more.", "A Bader charge is not an oxidation state: in a salt it's usually smaller, and in an alloy it also counts how the atoms share the space.", "Our own script averages the atoms' charges, and gives any maximum of the density on a bond between two like atoms of a non-metal or metalloid to those atoms.", "The remaining notes are on the crystal's structure and ground state.", "The gap in r²SCAN is typically 20 to 30% too narrow, by our tests."], "caution": "The crystal's structure or ground state is in some doubt; see the notes after the results.", "values": {"mean_charges_e": {"Ti": 2.16, "O": -1.29, "N": -1.52}, "charges_of_unlike_sites_e": {"Ti1": 2.17, "Ti2": 2.14, "Ti3": 2.13, "Ti4": 2.13, "Ti5": 2.16, "Ti6": 2.2, "Ti7": 2.18, "Ti8": 2.16, "Ti9": 2.12, "Ti10": 2.16, "Ti11": 2.16, "Ti12": 2.19, "Ti13": 2.18, "Ti14": 2.14, "Ti15": 2.16, "Ti16": 2.2}, "mean_basin_volumes_Å3": {"Ti": 7.4, "O": 12.0, "N": 12.8}}, "structure": {"cell": {"a": 8.143, "b": 8.167, "c": 8.166, "alpha": 109.46, "beta": 109.45, "gamma": 109.35}, "sites": [["Ti", "1a", 0, 0, 0], ["Ti", "1a", 0.001, 0.4998, 0.4961], ["Ti", "1a", 0.048, 0.7117, 0.2386], ["Ti", "1a", 0.2145, 0.1704, 0.4411], ["Ti", "1a", 0.247, 0.4671, 0.2064], ["Ti", "1a", 0.2653, 0.9624, 0.6966], ["Ti", "1a", 0.2925, 0.755, 0.9482], ["Ti", "1a", 0.4672, 0.213, 0.1641], ["Ti", "1a", 0.4951, 0.9155, 0.3978], ["Ti", "1a", 0.518, 0.4263, 0.908], ["Ti", "1a", 0.5379, 0.7128, 0.7372], ["Ti", "1a", 0.703, 0.6738, 0.4447], ["Ti", "1a", 0.7501, 0.4589, 0.693], ["Ti", "1a", 0.7615, 0.9735, 0.2088], ["Ti", "1a", 0.7942, 0.2571, 0.9586], ["Ti", "1a", 0.9645, 0.2121, 0.6533], ["O", "1a", 0.0272, 0.2319, 0.9224], ["O", "1a", 0.1963, 0.9477, 0.919], ["O", "1a", 0.2053, 0.1918, 0.707], ["O", "1a", 0.492, 0.4788, 0.1592], ["O", "1a", 0.5131, 0.6846, 0.974], ["O", "1a", 0.7064, 0.1903, 0.6588], ["O", "1a", 0.8062, 0.7369, 0.7381], ["O", "1a", 0.9804, 0.7376, 0.4674], ["N", "1a", 0.0168, 0.4505, 0.2372], ["N", "1a", 0.0266, 0.5005, 0.7491], ["N", "1a", 0.2423, 0.6868, 0.1499], ["N", "1a", 0.2613, 0.2333, 0.2421], ["N", "1a", 0.2954, 0.7329, 0.6941], ["N", "1a", 0.3052, 0.9738, 0.4783], ["N", "1a", 0.4782, 0.6904, 0.4713], ["N", "1a", 0.4784, 0.4249, 0.6537], ["N", "1a", 0.5236, 0.1883, 0.9326], ["N", "1a", 0.5229, 0.0093, 0.2044], ["N", "1a", 0.7117, 0.4166, 0.4244], ["N", "1a", 0.7441, 0.9988, 0.9598], ["N", "1a", 0.7644, 0.9231, 0.436], ["N", "1a", 0.7902, 0.5117, 0.9731], ["N", "1a", 0.977, 0.9102, 0.1852], ["N", "1a", 0.987, 0.2363, 0.4241]], "relaxed_in": "r²SCAN", "starting_structure": "a calculated one from the Materials Project"}, "ground_state": {"method": "r²SCAN", "program": "our DFT code", "energy_above_hull_meV_per_atom": 65, "magnetic_order": "none"}, "notes_on_the_results": {"notes": ["The remaining notes are on the crystal's structure and ground state.", "Another structure of this formula, one from the Materials Project in space group P1 too but with its atoms arranged differently, lies 6 meV per atom below the crystal."]}, "run_times": {"this_property": ["Our DFT code, r²SCAN single point with Bader charges (40 atoms, 96 k-points): 61 s on 16 vCPUs (Intel Xeon)."]}}